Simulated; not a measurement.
{"formula": "Cd2Sn2Sb3P", "space_group": "C2", "property": "Mössbauer parameters", "of": {"nucleus": "119Sn"}, "method": {"name": "r²SCAN+rVV10", "program": "dft", "known_error": "In our tests its isomer shifts missed 27 measured ones by 0.12 mm/s on average, and its splittings were typically a quarter off, and too large for tin(II)."}, "notes": ["The parameters are for atoms at rest. The splitting has the sign of eQVzz, for the excited nucleus's tabulated quadrupole moment Q of −132 mb (Stone, IAEA, INDC(NDS)-0833, 2021).", "The isomer shift is against CaSnO₃ or SnO₂, from the density at the nucleus by a straight line that is fitted to measured shifts. How well it ranks similar crystals hasn't been tested.", "Spin–orbit coupling is left out, which can move the gradients at and beside Sn and Sb. In our tests it moved some heavy elements' by next to nothing, and Bi's in Bi₂Se₃ by over half."], "caution": "The crystal's structure or ground state is in some doubt; see the notes after the results.", "values": {"sites": {"Sn": {"isomer_shift_mm_per_s": 1.9, "quadrupole_splitting_mm_per_s": 0.19, "Vzz_1e21_V_per_m2": -2.17, "asymmetry": 0.62, "Vzz_axis": "at 86° to its shortest bond (to P)"}}}, "structure": {"cell": {"a": 13.969, "b": 6.405, "c": 6.342, "beta": 116.16}, "sites": [["Cd", "4c", 0.1146, 0, 0.8412], ["Sn", "4c", 0.121, 0.4641, 0.3846], ["Sb", "2a", 0, 0.7269, 0], ["Sb", "4c", 0.2497, 0.7255, 0.7581], ["P", "2b", 0, 0.2409, 0.5]], "relaxed_in": "r²SCAN+rVV10", "starting_structure": "a calculated one from the Open Quantum Materials Database"}, "ground_state": {"method": "r²SCAN+rVV10", "program": "dft", "energy_above_hull_meV_per_atom": 17, "magnetic_order": "none"}, "notes_on_the_results": {"notes": ["By Löwdin's projections, Sn's valence shell holds 1.36 s and 2.36 p electrons, of which the p orbital along the axis of Vzz holds 0.81 electrons, and the two across it 0.77 each on average. These counts move charge from anions to cations, so they compare only between sites with like neighbours, and to about 0.03 electron. So small an imbalance says little about the gradient. In a few test crystals an s electron was worth about +3.6 mm/s of shift, and a p electron −0.4.", "The remaining notes are on the crystal's structure and ground state.", "In r²SCAN+rVV10, a gap as narrow as this crystal's is often half the real one, or less."]}, "run_times": {"this_property": ["r²SCAN+rVV10 single point with electric field gradients, 2 runs (8 atoms): 28 s (720 k-points) and 46 s (1,600 k-points) on 16 vCPUs (AMD EPYC).", "r²SCAN+rVV10 single point (8 atoms, 360 k-points): 30 s on 16 vCPUs (Intel Xeon).", "Together these used 28 vCPU-minutes."]}}